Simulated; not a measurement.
{"formula": "PdPt3Cu2", "space_group": "P-3m1", "property": "Bader charges", "method": {"name": "r²SCAN, with Bader's analysis of the density", "program": "our DFT code", "known_error": "In our tests on over 100 crystals, our DFT code's and VASP's mean charges of an element differed by 0.01 e in the median, and by about 0.3 e at most, in perchlorates, where our DFT code's match a calculation with all the electrons."}, "notes": ["Sites are numbered by element in the order of the structure's list, and are given only where an element's atoms differ by 0.05 e or more.", "A Bader charge is not an oxidation state: in a salt it's usually smaller, and in an alloy it also counts how the atoms share the space.", "Our own script averages the atoms' charges, and gives any maximum of the density on a bond between two like atoms of a non-metal or metalloid to those atoms.", "Electrons between the atoms, as in an electride, count as an atom's unless the density has a maximum there.", "The values leave out spin–orbit coupling."], "caution": "The crystal's structure or ground state is in some doubt; see the notes after the results.", "structure": {"cell": {"a": 2.727, "c": 13.155}, "sites": [["Pd", "1a", 0, 0, 0], ["Pt", "1b", 0, 0, 0.5], ["Pt", "2d", "1/3", "2/3", 0.1785], ["Cu", "2d", "1/3", "2/3", 0.6614]], "relaxed_in": "r²SCAN", "starting_structure": "a calculated one from the Open Quantum Materials Database"}, "values": {"mean_charges_e": {"Pd": 0.09, "Pt": -0.26, "Cu": 0.35}, "charges_of_unlike_sites_e": {"Pt1": -0.34, "Pt2": -0.23}, "mean_basin_volumes_Å3": {"Pd": 14.3, "Pt": 16.3, "Cu": 10.8}}, "ground_state": {"method": "r²SCAN", "program": "our DFT code", "energy_above_hull_meV_per_atom": 7, "magnetic_order": "ferromagnetic", "kind_of_order_is_decided_in_this_method": false}, "notes_on_the_results": {"notes": ["The remaining notes are on the crystal's structure and ground state.", "The magnetic order is undecided, since the lowest states are too close to rank with confidence. DFT often gives a metal weak moments that the real one lacks, so this one's may not be real."]}, "run_times": {"this_property": ["Our DFT code, r²SCAN single point with Bader charges (6 atoms, 1,296 k-points, spin-polarised): 66 s on 4 vCPUs (AMD EPYC)."]}}